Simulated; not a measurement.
{"formula": "SrCuAs", "space_group": "P6_3/mmc", "property": "Seebeck coefficient against doping and temperature", "of": {"carriers": "electrons"}, "method": {"name": "Boltzmann equation at a constant relaxation time, on HSE06's bands with spin–orbit coupling, as our own script fitted them to its levels and r²SCAN's", "program": "The DFT code and BoltzTraP2 26.3.1", "known_error": "In our tests on five undoped semimetals at 300 K, it had the wrong sign in two, and missed the measured coefficients by 8 to 79 μV/K, while it gave another, Fe₂VAl, a false gap of about 1 eV. In later tests with the DFT code on ScAs and WSi₂, whose bands overlap by over 1 eV, it had the right signs, and missed their small coefficients by up to 7 μV/K. In our tests on 16 doped crystals with gaps under 1 eV in r²SCAN, it missed 66 measured coefficients by 20 μV/K in the median, and nine in ten by under 70. Our checks add no k-points between the lines that a note describes, so a value can occasionally be off by several times what they show, above all where many bands cross near an edge, as in a supercell."}, "notes": ["The undoped values hang on the gap, and the coefficient above all on the assumption that electrons and holes have the same relaxation time. At 300 K they hold only for a perfect crystal, since a real one's defects can outnumber so few carriers.", "Each mass is that of one parabolic band with as many electrons and the same conductivity or Seebeck coefficient. Those are of the electrons alone, and count the undoped crystal's own among them.", "The values without an axis are for grains of all orientations side by side.", "While one sign of carrier conducts, the coefficient depends on how the relaxation time changes with energy, and not on its length. The second set of values has scattering in proportion to the density of states, which in doped crystals missed measurements by more, nearly always falling short, and sometimes had the wrong sign.", "Doping only moves the Fermi level in the static crystal's bands, which is crude at 10²¹ per cm³. Phonon drag and polarons are left out, and whether the crystal can be so doped or so heated isn't calculated."], "caution": "Some of these results are doubtful; see the notes after them.", "values": {"net_doping_per_cm3": [1e+18, 1e+19, 1e+20, 1e+21], "seebeck_coefficient_microvolt_per_K": {"300 K": [-592, -394, -201, -57], "600 K": [-262, -468, -281, -112], "900 K": [108, -216, -331, -159]}, "seebeck_coefficient_with_scattering_by_density_of_states_microvolt_per_K": {"300 K": [-562, -365, -172, -30], "600 K": [386, -294, -237, -64], "900 K": [273, 266, -204, -98]}, "seebeck_coefficient_by_axis_microvolt_per_K": {"a": {"300 K": [-589, -391, -198, -54], "600 K": [-252, -464, -276, -109], "900 K": [120, -202, -326, -155]}, "c": {"300 K": [-629, -431, -234, null], "600 K": [-343, -503, -312, null], "900 K": [null, -315, -363, null]}}, "conductivity_over_relaxation_time_1e18_per_ohm_m_s": {"300 K": [0.04, 0.4, 4.0, 35], "600 K": [0.065, 0.38, 3.7, 33], "900 K": [0.58, 0.58, 3.4, 31]}, "conductivity_over_relaxation_time_by_axis_1e18_per_ohm_m_s": {"a": {"300 K": [0.055, 0.55, 5.4, 45], "600 K": [0.087, 0.5, 4.9, 43], "900 K": [0.78, 0.77, 4.5, 40]}, "c": {"300 K": [0.01, 0.1, 1.1, null], "600 K": [0.021, 0.13, 1.3, null], "900 K": [0.18, 0.21, 1.4, null]}}, "undoped_seebeck_coefficient_microvolt_per_K": {"300 K": 431, "600 K": 201, "900 K": 143}, "undoped_seebeck_coefficient_with_scattering_by_density_of_states_microvolt_per_K": {"300 K": 777, "600 K": 385, "900 K": 268}, "undoped_seebeck_coefficient_by_axis_microvolt_per_K": {"a": {"300 K": 432, "600 K": 208, "900 K": 153}, "c": {"300 K": 420, "600 K": null, "900 K": null}}, "undoped_conductivity_over_relaxation_time_1e18_per_ohm_m_s": {"300 K": 0.00025, "600 K": 0.07, "900 K": 0.61}, "undoped_conductivity_over_relaxation_time_by_axis_1e18_per_ohm_m_s": {"a": {"300 K": 0.00034, "600 K": 0.095, "900 K": 0.82}, "c": {"300 K": 6.1e-05, "600 K": 0.02, "900 K": 0.19}}, "undoped_carriers_of_each_sign_per_cm3": {"300 K": 1300000000000000.0, "600 K": 4.5e+17, "900 K": 4.4e+18}, "fermi_level_above_the_conduction_band_bottom_eV": {"300 K": [-0.12, -0.06, 0.01, 0.16], "600 K": [-0.28, -0.17, -0.04, 0.14], "900 K": [-0.35, -0.29, -0.12, 0.11]}, "conductivity_mass_in_electron_masses": {"300 K": [0.7, 0.7, 0.71, 0.81], "600 K": [0.76, 0.76, 0.76, 0.85], "900 K": [0.82, 0.82, 0.83, 0.9]}, "seebeck_mass_in_electron_masses": {"300 K": [2.1, 2.1, 2.1, 1.9], "600 K": [2.0, 2.0, 2.0, 2.1], "900 K": [2.1, 2.1, 2.1, 2.2]}, "highest_power_factor_over_relaxation_time_1e10_W_per_m_K2_s": {"300 K": 17, "600 K": 43, "900 K": 79}, "doping_at_that_power_factor_per_cm3": {"300 K": 2e+20, "600 K": 6e+20, "900 K": 1e+21}, "seebeck_coefficient_at_that_power_factor_microvolt_per_K": {"300 K": -151, "600 K": -142, "900 K": -159}, "gap_of_these_bands_eV": 0.49}, "structure": {"cell": {"a": 4.248, "c": 8.566}, "sites": [["Sr", "2a", 0, 0, 0], ["Cu", "2c", "1/3", "2/3", 0.25], ["As", "2d", "1/3", "2/3", 0.75]], "relaxed_in": "r²SCAN", "starting_structure": "a calculated one from the Materials Project"}, "ground_state": {"method": "r²SCAN", "program": "dft", "energy_above_hull_meV_per_atom": 0, "magnetic_order": "none"}, "notes_on_the_results": {"notes": ["The bands are r²SCAN's, corrected by a fit to HSE06's own levels at 67 k-points. Near the edges the fit misses a point that is left out of it by about 4 meV, on average.", "The bands have a gap of 0.49 eV, against a gap of 0.07 eV in r²SCAN with spin–orbit coupling. HSE06 was made self-consistent on a thin k-mesh, which can widen a narrow gap by about 0.05 eV.", "Within 0.3 eV of their bottom, the conduction bands have minima at M (3 valleys) and at M (3 valleys, 0.29 eV higher). Valleys with a barrier of under 15 meV between them count as one. Where two bands cross, the interpolation can make the crossing look like a valley.", "The sums count the calculated bands' states within 1.2 eV of the band edges, with BoltzTraP2's limit on the Fermi function's argument (fd._FD_XMAX) set to 60. For the second set, our script finds the mean squared velocity at each energy in bins of 0.005 meV, on up to eight randomly shifted k-meshes.", "BoltzTraP2 interpolated the bands from 218 k-points that symmetry leaves distinct, and misses further points near the edges by about 1 meV. The crystal's lattice planes lie up to 8.6 Å apart, so each k-point near a band edge was put on a line of 20 across the zone, at right angles to those planes. As a check, the sums were repeated with lines of half as many, and with a Fourier series that is smoother from one line to the next, each time with other random shifts. That changes the given tables of Seebeck coefficients and conductivities by 5% or less, with a coefficient's size taken as at least 86 μV/K and at most 500. Any that it changes by over 5%, or doesn't give, is null, as is an axis's coefficient wherever its conductivity is. So is any mass or power factor that rests on one, or itself changes by over 10%, or whose best doping isn't settled.", "The undoped crystal's own electrons and holes change the coefficient by 10 μV/K or more up to 10¹⁸ per cm³ at 600 K and up to 10¹⁹ at 900 K, and the second set's often at heavier doping and lower temperature too. Those values, of which some even have their sign reversed, hang on the gap, and on giving electrons and holes the same relaxation time.", "The highest power factor is sought among the dopings of 10¹⁷ to 10²¹ per cm³ that give the coefficient the carriers' own sign, and leave the Fermi level within 0.5 eV of the gap. At 900 K it is still rising at one of those limits.", "The remaining notes are on the crystal's structure and ground state.", "In r²SCAN, a gap as narrow as this crystal's is often half the real one, or less."]}, "run_times": {"this_property": ["r²SCAN+SOC single point with band energies, 4 runs (6 atoms, 196 k-points): from 9 s (bands at 27 k-points) to 21 s (bands at 91 k-points) on 16 vCPUs, summing to 58 s.", "r²SCAN+SOC single point with band energies, 2 runs (6 atoms, 196 k-points): 13 s (bands at 6 k-points) and 18 s (bands at 8 k-points) on 4 vCPUs (AMD EPYC).", "Gaussian-process model of a hybrid's correction to the bands, 4 runs: 1 s each on 4 vCPUs, summing to 4 s.", "HSE06+SOC single point with band energies, 3 runs (6 atoms, 32 k-points, light settings): from 59 s (bands at 18 k-points) to 69 s (bands at 23 k-points) on 16 vCPUs (AMD EPYC), summing to 3.2 min.", "BoltzTraP2, band interpolation and Boltzmann transport, 3 runs (6 atoms, 6 bands): from 10 s (218 irreducible k-points) to 12 s (148 irreducible k-points) on 4 vCPUs (AMD EPYC), summing to 32 s.", "BoltzTraP2, band interpolation and search for valleys (6 atoms, 6 bands, 109 irreducible k-points): 3 s on 4 vCPUs (AMD EPYC).", "Together these used 71 vCPU-minutes."]}}